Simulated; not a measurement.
{"material": "amorphous Al₀.₉Ge₀.₁O₁.₅₅ on GaN", "family": "amorphous insulators on GaN and silicon carbide", "design": {"channel": "GaN", "host": "Al", "guest": "Ge", "share": 0.1, "nitrogen": 0}, "what": "one periodic stack of amorphous Al₀.₉Ge₀.₁O₁.₅₅ and GaN(0001), with two interfaces", "formula": "Al46Ga120Ge5H18N120O88", "method": "Quenched from the melt with the learned potential PET-MAD, and partly relaxed in r²SCAN with the channel's inner planes held. The barriers use this stack's line-up, HSE06 edges for the channel, and dielectric-dependent PBE0 edges for the vibrating glass. The channel is two mirrored halves, whose backs are capped with hydrogen and face each other across a gap.", "check_against_measurements": {"summary": "Barriers for holes were compared with 18 photoemission values from three groups, mostly of simple oxides on GaN. A change of insulator within one group's values was 0.63 eV off, against 1.03 eV for predicting no change, but among the metal oxides alone it was hardly better than predicting no change. Barriers for electrons failed the same check (1.6 eV off, no better than no change), and oxynitrides, the interface's own dipole and the other properties are unchecked.", "properties": {"barrier for holes": {"bar": "missed, with an error in a change of 0.63 eV, where 0.5 was allowed and predicting no change gives 1.03", "least_change_taken_as_resolved": "0.65 eV"}}, "failed": {"barrier for electrons": "an error in a change of 1.63 eV, against a bar of 0.50 and 1.60 for predicting no change"}}, "known_limit": "Against 12 measured cases on GaN and SiC, ten of this method's conduction edges were within about 0.8 eV, as often high as low. MgO's was about 3 eV too low, and that of an oxide of Al and Ti 1.5 eV too high. So a change in the barrier for electrons between insulators was no better than predicting none.", "caveats": ["By our own rule, a cell is partly crystallised if its cations' strongest Bragg peak is over half a perfect crystal's. Glassy ones have 0.15 to 0.4 of it, and some lie between.", "The hybrid's gaps of these glasses can miss those of real films by about 2 eV either way. Silica's is 9.9 eV against a measured 8.9 (Afanas'ev and Stesmans, 2000), and MgO's barriers on GaN are 2.3 eV for holes and 0.1 for electrons, against a measured 1.2 and 2.8 (Supardan and colleagues, 2019)."], "against_photoemission": "This very pair wasn't compared. In the check's Al₂O₃ on GaN, the insulator's conduction edge over the channel's valence edge is 0.13 eV above the median of 3 series of measurements (whose values span 0.8 eV), and the barrier for holes is within 0.1 eV of the median of 2 series of measurements (whose values span 0.8 eV). This design may miss by another amount.", "quench_ps": 13.8, "partly_crystallised": false, "strongest_bragg_peak_of_the_cations": 0.226, "barriers_ev": {"electrons": 2.756, "holes": 1.099}, "r2scan_gap_at_one_k_point_ev": 1.561, "largest_force_left_ev_angstrom": 0.052, "structure_from_learned_potential": {"lattice_angstrom": [[9.567, 5.524, 0.0], [-9.567, 5.524, 0.0], [0.0, 0.0, 45.874]], "sites_fractional": [["Ga", 0.9976, 0.502, 0.6142], ["Ga", 0.1676, 0.8301, 0.6119], ["Ga", 0.0019, 0.9977, 0.6101], ["Ga", 0.1742, 0.3331, 0.6091], ["Ga", 0.3383, 0.6695, 0.6108], ["Ga", 0.338, 0.1625, 0.6131], ["Ga", 0.5032, 0.498, 0.6112], ["Ga", 0.6689, 0.8238, 0.6111], ["Ga", 0.5116, 0.9974, 0.6121], ["Ga", 0.6724, 0.3261, 0.6116], ["Ga", 0.8371, 0.6668, 0.6104], ["Ga", 0.8397, 0.1661, 0.6091], ["N", 0.1666, 0.6636, 0.5989], ["N", 0.3399, 0.9959, 0.5996], ["N", 0.1727, 0.1637, 0.5969], ["N", 0.3385, 0.5024, 0.5977], ["N", 0.5054, 0.8311, 0.5969], ["N", 0.503, 0.3285, 0.5993], ["N", 0.6673, 0.66, 0.5962], ["N", 0.8344, 0.9944, 0.5973], ["N", 0.6712, 0.1622, 0.596], ["N", 0.8338, 0.497, 0.5975], ["N", 0.0053, 0.8341, 0.5968], ["N", 0.007, 0.3393, 0.5983], ["Ga", 0.1659, 0.6658, 0.5555], ["Ga", 0.3344, 0.9994, 0.5558], ["Ga", 0.1677, 0.1658, 0.5546], ["Ga", 0.3346, 0.501, 0.5547], ["Ga", 0.501, 0.8336, 0.5548], ["Ga", 0.5004, 0.3324, 0.5556], ["Ga", 0.6667, 0.6659, 0.5544], ["Ga", 0.833, 0.9986, 0.5547], ["Ga", 0.6666, 0.1659, 0.5543], ["Ga", 0.8335, 0.4994, 0.5552], ["Ga", 0.0006, 0.8334, 0.5546], ["Ga", 0.0009, 0.3354, 0.5552], ["N", 0.0, 0.5, 0.5411], ["N", 0.1667, 0.8333, 0.5411], ["N", 0.0, 0.0, 0.5411], ["N", 0.1667, 0.3333, 0.5411], ["N", 0.3333, 0.6667, 0.5411], ["N", 0.3333, 0.1667, 0.5411], ["N", 0.5, 0.5, 0.5411], ["N", 0.6667, 0.8333, 0.5411], ["N", 0.5, 0.0, 0.5411], ["N", 0.6667, 0.3333, 0.5411], ["N", 0.8333, 0.6667, 0.5411], ["N", 0.8333, 0.1667, 0.5411], ["Ga", 0.0, 0.5, 0.4984], ["Ga", 0.1667, 0.8333, 0.4984], ["Ga", 0.0, 0.0, 0.4984], ["Ga", 0.1667, 0.3333, 0.4984], ["Ga", 0.3333, 0.6667, 0.4984], ["Ga", 0.3333, 0.1667, 0.4984], ["Ga", 0.5, 0.5, 0.4984], ["Ga", 0.6667, 0.8333, 0.4984], ["Ga", 0.5, 0.0, 0.4984], ["Ga", 0.6667, 0.3333, 0.4984], ["Ga", 0.8333, 0.6667, 0.4984], ["Ga", 0.8333, 0.1667, 0.4984], ["N", 0.1667, 0.6667, 0.4844], ["N", 0.3333, 1.0, 0.4844], ["N", 0.1667, 0.1667, 0.4844], ["N", 0.3333, 0.5, 0.4844], ["N", 0.5, 0.8333, 0.4844], ["N", 0.5, 0.3333, 0.4844], ["N", 0.6667, 0.6667, 0.4844], ["N", 0.8333, 1.0, 0.4844], ["N", 0.6667, 0.1667, 0.4844], ["N", 0.8333, 0.5, 0.4844], ["N", 0.0, 0.8333, 0.4844], ["N", 1.0, 0.3333, 0.4844], ["Ga", 0.1667, 0.6667, 0.4418], ["Ga", 0.3333, 1.0, 0.4418], ["Ga", 0.1667, 0.1667, 0.4418], ["Ga", 0.3333, 0.5, 0.4418], ["Ga", 0.5, 0.8333, 0.4418], ["Ga", 0.5, 0.3333, 0.4418], ["Ga", 0.6667, 0.6667, 0.4418], ["Ga", 0.8333, 1.0, 0.4418], ["Ga", 0.6667, 0.1667, 0.4418], ["Ga", 0.8333, 0.5, 0.4418], ["Ga", 0.0, 0.8333, 0.4418], ["Ga", 1.0, 0.3333, 0.4418], ["N", 0.0, 0.5, 0.4278], ["N", 0.1667, 0.8333, 0.4278], ["N", 0.0, 0.0, 0.4278], ["N", 0.1667, 0.3333, 0.4278], ["N", 0.3333, 0.6667, 0.4278], ["N", 0.3333, 0.1667, 0.4278], ["N", 0.5, 0.5, 0.4278], ["N", 0.6667, 0.8333, 0.4278], ["N", 0.5, 0.0, 0.4278], ["N", 0.6667, 0.3333, 0.4278], ["N", 0.8333, 0.6667, 0.4278], ["N", 0.8333, 0.1667, 0.4278], ["Ga", 0.0, 0.5, 0.3852], ["Ga", 0.1667, 0.8333, 0.3852], ["Ga", 0.0, 0.0, 0.3852], ["Ga", 0.1667, 0.3333, 0.3852], ["Ga", 0.3333, 0.6667, 0.3852], ["Ga", 0.3333, 0.1667, 0.3852], ["Ga", 0.5, 0.5, 0.3852], ["Ga", 0.6667, 0.8333, 0.3852], ["Ga", 0.5, 0.0, 0.3852], ["Ga", 0.6667, 0.3333, 0.3852], ["Ga", 0.8333, 0.6667, 0.3852], ["Ga", 0.8333, 0.1667, 0.3852], ["N", 0.1667, 0.6667, 0.3712], ["N", 0.3333, 1.0, 0.3712], ["N", 0.1667, 0.1667, 0.3712], ["N", 0.3333, 0.5, 0.3712], ["N", 0.5, 0.8333, 0.3712], ["N", 0.5, 0.3333, 0.3712], ["N", 0.6667, 0.6667, 0.3712], ["N", 0.8333, 1.0, 0.3712], ["N", 0.6667, 0.1667, 0.3712], ["N", 0.8333, 0.5, 0.3712], ["N", 0.0, 0.8333, 0.3712], ["N", 1.0, 0.3333, 0.3712], ["H", 0.3333, 1.0, 0.349], ["H", 0.1667, 0.1667, 0.349], ["H", 0.3333, 0.5, 0.349], ["H", 0.5, 0.8333, 0.349], ["H", 0.6667, 0.6667, 0.349], ["H", 0.6667, 0.1667, 0.349], ["H", 0.8333, 0.5, 0.349], ["H", 0.0, 0.8333, 0.349], ["H", 1.0, 0.3333, 0.349], ["Ga", 0.0041, 0.5089, 0.0006], ["Ga", 0.1688, 0.8352, 0.0003], ["Ga", 0.9963, 0.9987, 0.9993], ["Ga", 0.1711, 0.336, 0.9974], ["Ga", 0.3283, 0.6661, 0.0037], ["Ga", 0.34, 0.1636, 0.0013], ["Ga", 0.4975, 0.501, 0.0015], ["Ga", 0.6622, 0.8327, 0.0004], ["Ga", 0.5036, 0.9967, 0.0005], ["Ga", 0.67, 0.3387, 0.0007], ["Ga", 0.833, 0.669, 0.0005], ["Ga", 0.837, 0.1694, 0.997], ["N", 0.1654, 0.6702, 0.0162], ["N", 0.3371, 0.9979, 0.015], ["N", 0.1688, 0.1654, 0.0119], ["N", 0.3306, 0.4988, 0.0146], ["N", 0.4995, 0.831, 0.0154], ["N", 0.5022, 0.3351, 0.0148], ["N", 0.6653, 0.6674, 0.0142], ["N", 0.8305, 0.0014, 0.0136], ["N", 0.6703, 0.1696, 0.012], ["N", 0.8346, 0.503, 0.0144], ["N", 0.0013, 0.8357, 0.0135], ["N", 0.0033, 0.3375, 0.012], ["Ga", 0.1661, 0.6672, 0.0577], ["Ga", 0.3337, 0.9993, 0.057], ["Ga", 0.1668, 0.1667, 0.0557], ["Ga", 0.3324, 0.4989, 0.057], ["Ga", 0.5005, 0.8334, 0.0574], ["Ga", 0.5005, 0.3335, 0.057], ["Ga", 0.6666, 0.6669, 0.0567], ["Ga", 0.8329, 0.0005, 0.0562], ["Ga", 0.6678, 0.1671, 0.0559], ["Ga", 0.8338, 0.5006, 0.0568], ["Ga", 0.0006, 0.8339, 0.0564], ["Ga", 0.0006, 0.3338, 0.0555], ["N", 0.0, 0.5, 0.0706], ["N", 0.1667, 0.8333, 0.0706], ["N", 0.0, 0.0, 0.0706], ["N", 0.1667, 0.3333, 0.0706], ["N", 0.3333, 0.6667, 0.0706], ["N", 0.3333, 0.1667, 0.0706], ["N", 0.5, 0.5, 0.0706], ["N", 0.6667, 0.8333, 0.0706], ["N", 0.5, 0.0, 0.0706], ["N", 0.6667, 0.3333, 0.0706], ["N", 0.8333, 0.6667, 0.0706], ["N", 0.8333, 0.1667, 0.0706], ["Ga", 0.0, 0.5, 0.1132], ["Ga", 0.1667, 0.8333, 0.1132], ["Ga", 0.0, 0.0, 0.1132], ["Ga", 0.1667, 0.3333, 0.1132], ["Ga", 0.3333, 0.6667, 0.1132], ["Ga", 0.3333, 0.1667, 0.1132], ["Ga", 0.5, 0.5, 0.1132], ["Ga", 0.6667, 0.8333, 0.1132], ["Ga", 0.5, 0.0, 0.1132], ["Ga", 0.6667, 0.3333, 0.1132], ["Ga", 0.8333, 0.6667, 0.1132], ["Ga", 0.8333, 0.1667, 0.1132], ["N", 0.1667, 0.6667, 0.1272], ["N", 0.3333, 1.0, 0.1272], ["N", 0.1667, 0.1667, 0.1272], ["N", 0.3333, 0.5, 0.1272], ["N", 0.5, 0.8333, 0.1272], ["N", 0.5, 0.3333, 0.1272], ["N", 0.6667, 0.6667, 0.1272], ["N", 0.8333, 1.0, 0.1272], ["N", 0.6667, 0.1667, 0.1272], ["N", 0.8333, 0.5, 0.1272], ["N", 0.0, 0.8333, 0.1272], ["N", 1.0, 0.3333, 0.1272], ["Ga", 0.1667, 0.6667, 0.1698], ["Ga", 0.3333, 1.0, 0.1698], ["Ga", 0.1667, 0.1667, 0.1698], ["Ga", 0.3333, 0.5, 0.1698], ["Ga", 0.5, 0.8333, 0.1698], ["Ga", 0.5, 0.3333, 0.1698], ["Ga", 0.6667, 0.6667, 0.1698], ["Ga", 0.8333, 1.0, 0.1698], ["Ga", 0.6667, 0.1667, 0.1698], ["Ga", 0.8333, 0.5, 0.1698], ["Ga", 0.0, 0.8333, 0.1698], ["Ga", 1.0, 0.3333, 0.1698], ["N", 0.0, 0.5, 0.1838], ["N", 0.1667, 0.8333, 0.1838], ["N", 0.0, 0.0, 0.1838], ["N", 0.1667, 0.3333, 0.1838], ["N", 0.3333, 0.6667, 0.1838], ["N", 0.3333, 0.1667, 0.1838], ["N", 0.5, 0.5, 0.1838], ["N", 0.6667, 0.8333, 0.1838], ["N", 0.5, 0.0, 0.1838], ["N", 0.6667, 0.3333, 0.1838], ["N", 0.8333, 0.6667, 0.1838], ["N", 0.8333, 0.1667, 0.1838], ["Ga", 0.0, 0.5, 0.2265], ["Ga", 0.1667, 0.8333, 0.2265], ["Ga", 0.0, 0.0, 0.2265], ["Ga", 0.1667, 0.3333, 0.2265], ["Ga", 0.3333, 0.6667, 0.2265], ["Ga", 0.3333, 0.1667, 0.2265], ["Ga", 0.5, 0.5, 0.2265], ["Ga", 0.6667, 0.8333, 0.2265], ["Ga", 0.5, 0.0, 0.2265], ["Ga", 0.6667, 0.3333, 0.2265], ["Ga", 0.8333, 0.6667, 0.2265], ["Ga", 0.8333, 0.1667, 0.2265], ["N", 0.1667, 0.6667, 0.2404], ["N", 0.3333, 1.0, 0.2404], ["N", 0.1667, 0.1667, 0.2404], ["N", 0.3333, 0.5, 0.2404], ["N", 0.5, 0.8333, 0.2404], ["N", 0.5, 0.3333, 0.2404], ["N", 0.6667, 0.6667, 0.2404], ["N", 0.8333, 1.0, 0.2404], ["N", 0.6667, 0.1667, 0.2404], ["N", 0.8333, 0.5, 0.2404], ["N", 0.0, 0.8333, 0.2404], ["N", 1.0, 0.3333, 0.2404], ["H", 0.3333, 1.0, 0.2626], ["H", 0.1667, 0.1667, 0.2626], ["H", 0.3333, 0.5, 0.2626], ["H", 0.5, 0.8333, 0.2626], ["H", 0.6667, 0.6667, 0.2626], ["H", 0.6667, 0.1667, 0.2626], ["H", 0.8333, 0.5, 0.2626], ["H", 0.0, 0.8333, 0.2626], ["H", 1.0, 0.3333, 0.2626], ["O", 0.0543, 0.9118, 0.7672], ["Al", 0.6804, 0.8269, 0.7848], ["O", 0.1373, 0.5995, 0.9063], ["O", 0.6483, 0.78, 0.6507], ["O", 0.2333, 0.4951, 0.799], ["O", 0.3467, 0.6169, 0.8552], ["Al", 0.7984, 0.9971, 0.7252], ["Al", 0.9486, 0.5115, 0.8896], ["O", 0.0479, 0.2311, 0.699], ["Al", 0.1095, 0.5991, 0.7345], ["O", 0.4999, 0.7135, 0.7953], ["O", 0.6418, 0.8115, 0.959], ["O", 0.4796, 0.7653, 0.7009], ["O", 0.4477, 0.5487, 0.7469], ["O", 0.9547, 0.1998, 0.9062], ["O", 0.8826, 0.4027, 0.922], ["O", 0.7007, 0.2907, 0.6494], ["O", 0.3886, 0.4019, 0.8304], ["O", 0.7679, 0.1564, 0.8492], ["O", 0.7165, 0.0042, 0.6927], ["O", 0.2599, 0.8353, 0.806], ["O", 0.9002, 0.0222, 0.8388], ["O", 0.4216, 0.3327, 0.9167], ["Al", 0.023, 0.1808, 0.6646], ["O", 0.1902, 0.3137, 0.649], ["O", 0.8004, 0.2795, 0.6959], ["Al", 0.37, 0.9898, 0.9445], ["O", 0.5177, 0.9182, 0.8358], ["Al", 0.0013, 0.1884, 0.8224], ["Al", 0.3386, 0.397, 0.6732], ["O", 0.34, 0.8263, 0.9197], ["Ge", 0.6696, 0.2135, 0.8679], ["O", 0.9625, 0.6476, 0.8076], ["O", 0.8114, 0.8257, 0.9085], ["O", 0.1046, 0.3164, 0.8495], ["O", 0.2363, 0.4106, 0.8994], ["O", 0.9284, 0.2565, 0.7983], ["Al", 0.3806, 0.16, 0.6931], ["O", 0.501, 0.9598, 0.9606], ["O", 0.6815, 0.3873, 0.9598], ["Al", 0.8049, 0.823, 0.9458], ["Al", 0.2618, 0.4563, 0.8331], ["O", 0.3617, 0.722, 0.6499], ["Al", 0.3409, 0.4379, 0.9322], ["O", 0.4639, 0.4578, 0.9624], ["O", 0.8222, 0.6782, 0.9601], ["O", 0.2618, 0.8668, 0.8571], ["Al", 0.8108, 0.4209, 0.6756], ["O", 0.4982, 0.4959, 0.6523], ["Al", 0.6892, 0.4219, 0.7736], ["O", 0.9743, 0.5313, 0.6548], ["O", 0.7873, 0.3429, 0.7606], ["Al", 0.5611, 0.6978, 0.7256], ["O", 0.8591, 0.1644, 0.7435], ["Al", 0.1449, 0.0059, 0.7985], ["O", 0.4067, 0.1582, 0.9631], ["Al", 0.3977, 0.9842, 0.8326], ["O", 0.5132, 0.3149, 0.7567], ["Al", 0.72, 0.147, 0.67], ["O", 0.834, 0.6868, 0.649], ["Al", 0.4872, 0.1318, 0.7489], ["O", 0.0498, 0.8906, 0.8272], ["Ge", 0.9005, 0.7546, 0.8913], ["O", 0.136, 0.1443, 0.9151], ["Al", 0.1097, 0.7602, 0.832], ["O", 0.8658, 0.1763, 0.9571], ["O", 0.8327, 0.6995, 0.8558], ["O", 0.6635, 0.1568, 0.9045], ["O", 0.218, 0.2717, 0.7504], ["O", 0.5021, 0.1465, 0.8536], ["Al", 0.8238, 0.2256, 0.9223], ["O", 0.7026, 0.4415, 0.8106], ["Al", 0.2945, 0.1696, 0.9021], ["Al", 0.674, 0.6266, 0.6675], ["O", 0.9265, 0.5271, 0.7123], ["O", 0.2364, 0.1789, 0.867], ["O", 0.7337, 0.9991, 0.7957], ["Al", 0.0384, 0.6879, 0.6781], ["Ge", 0.312, 0.6562, 0.6849], ["O", 0.8619, 0.5963, 0.9082], ["Al", 0.8469, 0.5247, 0.9435], ["O", 0.3096, 0.6689, 0.964], ["O", 0.0142, 0.6083, 0.8564], ["Al", 0.4906, 0.7475, 0.8336], ["O", 0.3249, 0.0931, 0.8135], ["Al", 0.8108, 0.6161, 0.716], ["O", 0.9766, 0.7718, 0.7041], ["Al", 0.2456, 0.8779, 0.8936], ["Al", 0.8785, 0.3485, 0.7291], ["Al", 0.1498, 0.9884, 0.6656], ["O", 0.2018, 0.0259, 0.702], ["O", 0.6704, 0.8104, 0.8396], ["O", 0.9528, 0.9874, 0.9594], ["Al", 0.8598, 0.8426, 0.8317], ["O", 0.3218, 0.9881, 0.7545], ["Ge", 0.304, 0.2242, 0.8313], ["Al", 0.2518, 0.8203, 0.768], ["O", 0.8722, 0.1716, 0.6487], ["Al", 0.3913, 0.3625, 0.7408], ["O", 0.1813, 0.6845, 0.6985], ["O", 0.592, 0.1035, 0.7738], ["O", 0.0257, 0.027, 0.6512], ["Al", 0.4679, 0.785, 0.9433], ["O", 0.506, 0.1416, 0.7104], ["O", 0.138, 0.8324, 0.6528], ["O", 0.3413, 0.0464, 0.9102], ["Al", 0.071, 0.2623, 0.7356], ["O", 0.6828, 0.6821, 0.7047], ["O", 0.2055, 0.8534, 0.9604], ["Al", 0.5845, 0.8702, 0.6709], ["O", 0.0592, 0.4207, 0.7379], ["O", 0.5717, 0.0025, 0.6508], ["O", 0.3224, 0.1317, 0.6544], ["Al", 0.2865, 0.5874, 0.893], ["Al", 0.5075, 0.332, 0.9487], ["O", 0.8083, 0.7821, 0.7946], ["O", 0.0121, 0.5798, 0.9628], ["O", 0.7136, 0.4978, 0.6868], ["Al", 0.1787, 0.6871, 0.943], ["Al", 0.9288, 0.723, 0.7771], ["O", 0.7831, 0.5923, 0.7543], ["O", 0.144, 0.1634, 0.8088], ["Al", 0.0626, 0.9306, 0.7278], ["O", 0.0773, 0.8469, 0.899], ["O", 0.7882, 0.4003, 0.8656], ["O", 0.3883, 0.3211, 0.7015], ["Al", 0.7158, 0.9922, 0.8356], ["O", 0.4211, 0.6318, 0.92], ["O", 0.2922, 0.4987, 0.6936], ["O", 0.6687, 0.8475, 0.7464], ["Al", 0.8397, 0.5342, 0.8353], ["Ge", 0.7722, 0.1703, 0.7787], ["O", 0.0737, 0.7088, 0.7557], ["O", 0.9474, 0.9902, 0.7251], ["Al", 0.0212, 0.1608, 0.94], ["Al", 0.3521, 0.597, 0.7736], ["O", 0.1745, 0.3231, 0.9568], ["Al", 0.1097, 0.2443, 0.885], ["O", 0.2884, 0.6886, 0.7525]]}, "structure_after_r2scan": {"lattice_angstrom": [[9.567, 5.524, 0.0], [-9.567, 5.524, 0.0], [0.0, 0.0, 45.874]], "sites_fractional": [["Ga", 0.9946, 0.5027, 0.6146], ["Ga", 0.165, 0.8303, 0.6125], ["Ga", 0.9994, 0.9983, 0.6105], ["Ga", 0.1712, 0.3332, 0.6095], ["Ga", 0.3348, 0.6697, 0.6109], ["Ga", 0.3349, 0.1626, 0.6137], ["Ga", 0.5001, 0.4986, 0.6114], ["Ga", 0.6658, 0.8245, 0.6113], ["Ga", 0.5087, 0.9979, 0.6122], ["Ga", 0.6698, 0.3271, 0.6116], ["Ga", 0.8337, 0.6672, 0.6105], ["Ga", 0.8369, 0.1666, 0.6094], ["N", 0.1635, 0.6643, 0.5988], ["N", 0.3373, 0.9964, 0.5997], ["N", 0.1705, 0.1642, 0.5971], ["N", 0.3355, 0.5026, 0.5977], ["N", 0.5027, 0.8316, 0.5969], ["N", 0.5002, 0.329, 0.5994], ["N", 0.6641, 0.6608, 0.5962], ["N", 0.8322, 0.9951, 0.5975], ["N", 0.6691, 0.163, 0.5961], ["N", 0.8317, 0.498, 0.5974], ["N", 0.003, 0.8347, 0.597], ["N", 0.0045, 0.3396, 0.5983], ["Ga", 0.1653, 0.6659, 0.5557], ["Ga", 0.334, 0.9995, 0.5561], ["Ga", 0.1676, 0.1659, 0.5549], ["Ga", 0.3342, 0.501, 0.5549], ["Ga", 0.5009, 0.8337, 0.555], ["Ga", 0.5, 0.3325, 0.5558], ["Ga", 0.6663, 0.666, 0.5546], ["Ga", 0.8328, 0.9987, 0.5549], ["Ga", 0.6665, 0.166, 0.5545], ["Ga", 0.8334, 0.4997, 0.5553], ["Ga", 0.0005, 0.8336, 0.5549], ["Ga", 0.0008, 0.3356, 0.5554], ["N", 0.0, 0.5, 0.5411], ["N", 0.1667, 0.8333, 0.5411], ["N", 0.0, 0.0, 0.5411], ["N", 0.1667, 0.3333, 0.5411], ["N", 0.3333, 0.6667, 0.5411], ["N", 0.3333, 0.1667, 0.5411], ["N", 0.5, 0.5, 0.5411], ["N", 0.6667, 0.8333, 0.5411], ["N", 0.5, 0.0, 0.5411], ["N", 0.6667, 0.3333, 0.5411], ["N", 0.8333, 0.6667, 0.5411], ["N", 0.8333, 0.1667, 0.5411], ["Ga", 0.0, 0.5, 0.4984], ["Ga", 0.1667, 0.8333, 0.4984], ["Ga", 0.0, 0.0, 0.4984], ["Ga", 0.1667, 0.3333, 0.4984], ["Ga", 0.3333, 0.6667, 0.4984], ["Ga", 0.3333, 0.1667, 0.4984], ["Ga", 0.5, 0.5, 0.4984], ["Ga", 0.6667, 0.8333, 0.4984], ["Ga", 0.5, 0.0, 0.4984], ["Ga", 0.6667, 0.3333, 0.4984], ["Ga", 0.8333, 0.6667, 0.4984], ["Ga", 0.8333, 0.1667, 0.4984], ["N", 0.1667, 0.6667, 0.4844], ["N", 0.3333, 1.0, 0.4844], ["N", 0.1667, 0.1667, 0.4844], ["N", 0.3333, 0.5, 0.4844], ["N", 0.5, 0.8333, 0.4844], ["N", 0.5, 0.3333, 0.4844], ["N", 0.6667, 0.6667, 0.4844], ["N", 0.8333, 1.0, 0.4844], ["N", 0.6667, 0.1667, 0.4844], ["N", 0.8333, 0.5, 0.4844], ["N", 0.0, 0.8333, 0.4844], ["N", 1.0, 0.3333, 0.4844], ["Ga", 0.1667, 0.6667, 0.4418], ["Ga", 0.3333, 1.0, 0.4418], ["Ga", 0.1667, 0.1667, 0.4418], ["Ga", 0.3333, 0.5, 0.4418], ["Ga", 0.5, 0.8333, 0.4418], ["Ga", 0.5, 0.3333, 0.4418], ["Ga", 0.6667, 0.6667, 0.4418], ["Ga", 0.8333, 1.0, 0.4418], ["Ga", 0.6667, 0.1667, 0.4418], ["Ga", 0.8333, 0.5, 0.4418], ["Ga", 0.0, 0.8333, 0.4418], ["Ga", 1.0, 0.3333, 0.4418], ["N", 0.0, 0.5, 0.4278], ["N", 0.1667, 0.8333, 0.4278], ["N", 0.0, 0.0, 0.4278], ["N", 0.1667, 0.3333, 0.4278], ["N", 0.3333, 0.6667, 0.4278], ["N", 0.3333, 0.1667, 0.4278], ["N", 0.5, 0.5, 0.4278], ["N", 0.6667, 0.8333, 0.4278], ["N", 0.5, 0.0, 0.4278], ["N", 0.6667, 0.3333, 0.4278], ["N", 0.8333, 0.6667, 0.4278], ["N", 0.8333, 0.1667, 0.4278], ["Ga", 0.0, 0.5, 0.3852], ["Ga", 0.1667, 0.8333, 0.3852], ["Ga", 0.0, 0.0, 0.3852], ["Ga", 0.1667, 0.3333, 0.3852], ["Ga", 0.3333, 0.6667, 0.3852], ["Ga", 0.3333, 0.1667, 0.3852], ["Ga", 0.5, 0.5, 0.3852], ["Ga", 0.6667, 0.8333, 0.3852], ["Ga", 0.5, 0.0, 0.3852], ["Ga", 0.6667, 0.3333, 0.3852], ["Ga", 0.8333, 0.6667, 0.3852], ["Ga", 0.8333, 0.1667, 0.3852], ["N", 0.1667, 0.6667, 0.3712], ["N", 0.3333, 1.0, 0.3712], ["N", 0.1667, 0.1667, 0.3712], ["N", 0.3333, 0.5, 0.3712], ["N", 0.5, 0.8333, 0.3712], ["N", 0.5, 0.3333, 0.3712], ["N", 0.6667, 0.6667, 0.3712], ["N", 0.8333, 1.0, 0.3712], ["N", 0.6667, 0.1667, 0.3712], ["N", 0.8333, 0.5, 0.3712], ["N", 0.0, 0.8333, 0.3712], ["N", 1.0, 0.3333, 0.3712], ["H", 0.3333, 1.0, 0.349], ["H", 0.1667, 0.1667, 0.349], ["H", 0.3333, 0.5, 0.349], ["H", 0.5, 0.8333, 0.349], ["H", 0.6667, 0.6667, 0.349], ["H", 0.6667, 0.1667, 0.349], ["H", 0.8333, 0.5, 0.349], ["H", 0.0, 0.8333, 0.349], ["H", 1.0, 0.3333, 0.349], ["Ga", 0.002, 0.51, 0.0004], ["Ga", 0.1672, 0.8366, 0.0002], ["Ga", 0.9943, 0.9999, 0.9991], ["Ga", 0.1691, 0.3371, 0.9974], ["Ga", 0.3265, 0.6672, 0.0035], ["Ga", 0.3382, 0.1646, 0.001], ["Ga", 0.4957, 0.5018, 0.0012], ["Ga", 0.6601, 0.8336, 0.0003], ["Ga", 0.5016, 0.9979, 0.0002], ["Ga", 0.6676, 0.3398, 0.0004], ["Ga", 0.8314, 0.6702, 0.0003], ["Ga", 0.8348, 0.1704, 0.997], ["N", 0.1636, 0.6713, 0.0161], ["N", 0.3358, 0.9994, 0.015], ["N", 0.1672, 0.1664, 0.0119], ["N", 0.3292, 0.5001, 0.0145], ["N", 0.4978, 0.8323, 0.0154], ["N", 0.5004, 0.336, 0.0147], ["N", 0.6636, 0.6682, 0.0142], ["N", 0.8287, 0.0024, 0.0137], ["N", 0.6683, 0.1708, 0.012], ["N", 0.8326, 0.5038, 0.0143], ["N", 0.9998, 0.837, 0.0134], ["N", 0.0016, 0.3387, 0.0121], ["Ga", 0.1658, 0.6674, 0.0576], ["Ga", 0.3337, 0.9995, 0.0569], ["Ga", 0.1666, 0.1667, 0.0556], ["Ga", 0.3322, 0.4991, 0.0568], ["Ga", 0.5003, 0.8335, 0.0573], ["Ga", 0.5003, 0.3336, 0.0569], ["Ga", 0.6663, 0.667, 0.0566], ["Ga", 0.8326, 0.0006, 0.0561], ["Ga", 0.6675, 0.1673, 0.0557], ["Ga", 0.8335, 0.5007, 0.0567], ["Ga", 0.0004, 0.8341, 0.0562], ["Ga", 0.0004, 0.334, 0.0554], ["N", 0.0, 0.5, 0.0706], ["N", 0.1667, 0.8333, 0.0706], ["N", 0.0, 0.0, 0.0706], ["N", 0.1667, 0.3333, 0.0706], ["N", 0.3333, 0.6667, 0.0706], ["N", 0.3333, 0.1667, 0.0706], ["N", 0.5, 0.5, 0.0706], ["N", 0.6667, 0.8333, 0.0706], ["N", 0.5, 0.0, 0.0706], ["N", 0.6667, 0.3333, 0.0706], ["N", 0.8333, 0.6667, 0.0706], ["N", 0.8333, 0.1667, 0.0706], ["Ga", 0.0, 0.5, 0.1132], ["Ga", 0.1667, 0.8333, 0.1132], ["Ga", 0.0, 0.0, 0.1132], ["Ga", 0.1667, 0.3333, 0.1132], ["Ga", 0.3333, 0.6667, 0.1132], ["Ga", 0.3333, 0.1667, 0.1132], ["Ga", 0.5, 0.5, 0.1132], ["Ga", 0.6667, 0.8333, 0.1132], ["Ga", 0.5, 0.0, 0.1132], ["Ga", 0.6667, 0.3333, 0.1132], ["Ga", 0.8333, 0.6667, 0.1132], ["Ga", 0.8333, 0.1667, 0.1132], ["N", 0.1667, 0.6667, 0.1272], ["N", 0.3333, 1.0, 0.1272], ["N", 0.1667, 0.1667, 0.1272], ["N", 0.3333, 0.5, 0.1272], ["N", 0.5, 0.8333, 0.1272], ["N", 0.5, 0.3333, 0.1272], ["N", 0.6667, 0.6667, 0.1272], ["N", 0.8333, 1.0, 0.1272], ["N", 0.6667, 0.1667, 0.1272], ["N", 0.8333, 0.5, 0.1272], ["N", 0.0, 0.8333, 0.1272], ["N", 1.0, 0.3333, 0.1272], ["Ga", 0.1667, 0.6667, 0.1698], ["Ga", 0.3333, 1.0, 0.1698], ["Ga", 0.1667, 0.1667, 0.1698], ["Ga", 0.3333, 0.5, 0.1698], ["Ga", 0.5, 0.8333, 0.1698], ["Ga", 0.5, 0.3333, 0.1698], ["Ga", 0.6667, 0.6667, 0.1698], ["Ga", 0.8333, 1.0, 0.1698], ["Ga", 0.6667, 0.1667, 0.1698], ["Ga", 0.8333, 0.5, 0.1698], ["Ga", 0.0, 0.8333, 0.1698], ["Ga", 1.0, 0.3333, 0.1698], ["N", 0.0, 0.5, 0.1838], ["N", 0.1667, 0.8333, 0.1838], ["N", 0.0, 0.0, 0.1838], ["N", 0.1667, 0.3333, 0.1838], ["N", 0.3333, 0.6667, 0.1838], ["N", 0.3333, 0.1667, 0.1838], ["N", 0.5, 0.5, 0.1838], ["N", 0.6667, 0.8333, 0.1838], ["N", 0.5, 0.0, 0.1838], ["N", 0.6667, 0.3333, 0.1838], ["N", 0.8333, 0.6667, 0.1838], ["N", 0.8333, 0.1667, 0.1838], ["Ga", 0.0, 0.5, 0.2265], ["Ga", 0.1667, 0.8333, 0.2265], ["Ga", 0.0, 0.0, 0.2265], ["Ga", 0.1667, 0.3333, 0.2265], ["Ga", 0.3333, 0.6667, 0.2265], ["Ga", 0.3333, 0.1667, 0.2265], ["Ga", 0.5, 0.5, 0.2265], ["Ga", 0.6667, 0.8333, 0.2265], ["Ga", 0.5, 0.0, 0.2265], ["Ga", 0.6667, 0.3333, 0.2265], ["Ga", 0.8333, 0.6667, 0.2265], ["Ga", 0.8333, 0.1667, 0.2265], ["N", 0.1667, 0.6667, 0.2404], ["N", 0.3333, 1.0, 0.2404], ["N", 0.1667, 0.1667, 0.2404], ["N", 0.3333, 0.5, 0.2404], ["N", 0.5, 0.8333, 0.2404], ["N", 0.5, 0.3333, 0.2404], ["N", 0.6667, 0.6667, 0.2404], ["N", 0.8333, 1.0, 0.2404], ["N", 0.6667, 0.1667, 0.2404], ["N", 0.8333, 0.5, 0.2404], ["N", 0.0, 0.8333, 0.2404], ["N", 1.0, 0.3333, 0.2404], ["H", 0.3333, 1.0, 0.2626], ["H", 0.1667, 0.1667, 0.2626], ["H", 0.3333, 0.5, 0.2626], ["H", 0.5, 0.8333, 0.2626], ["H", 0.6667, 0.6667, 0.2626], ["H", 0.6667, 0.1667, 0.2626], ["H", 0.8333, 0.5, 0.2626], ["H", 0.0, 0.8333, 0.2626], ["H", 1.0, 0.3333, 0.2626], ["O", 0.0472, 0.9176, 0.7678], ["Al", 0.6722, 0.8337, 0.7848], ["O", 0.1321, 0.6052, 0.9062], ["O", 0.643, 0.7831, 0.6509], ["O", 0.2252, 0.5026, 0.7992], ["O", 0.3388, 0.6212, 0.8555], ["Al", 0.7934, 0.0038, 0.7258], ["Al", 0.9403, 0.5144, 0.8892], ["O", 0.0405, 0.2336, 0.6995], ["Al", 0.1042, 0.6062, 0.7348], ["O", 0.4925, 0.7204, 0.7955], ["O", 0.637, 0.8122, 0.9591], ["O", 0.4742, 0.7706, 0.7006], ["O", 0.4404, 0.5557, 0.747], ["O", 0.9468, 0.2003, 0.9062], ["O", 0.8796, 0.4066, 0.9218], ["O", 0.6966, 0.2946, 0.6495], ["O", 0.3793, 0.4077, 0.8306], ["O", 0.7555, 0.1592, 0.8503], ["O", 0.7122, 0.0101, 0.6931], ["O", 0.248, 0.8421, 0.806], ["O", 0.8912, 0.0284, 0.8391], ["O", 0.4148, 0.3331, 0.9164], ["Al", 0.0181, 0.183, 0.6652], ["O", 0.1852, 0.3153, 0.6494], ["O", 0.7941, 0.2844, 0.6962], ["Al", 0.367, 0.992, 0.944], ["O", 0.507, 0.9229, 0.8358], ["Al", 0.9926, 0.1939, 0.8226], ["Al", 0.3328, 0.4018, 0.6735], ["O", 0.3363, 0.8295, 0.9196], ["Ge", 0.6583, 0.2184, 0.8685], ["O", 0.9532, 0.6534, 0.8077], ["O", 0.8044, 0.8283, 0.9086], ["O", 0.0964, 0.322, 0.8497], ["O", 0.2284, 0.4132, 0.8998], ["O", 0.9193, 0.2639, 0.7992], ["Al", 0.3732, 0.1642, 0.6936], ["O", 0.4968, 0.9607, 0.9605], ["O", 0.6779, 0.3904, 0.9597], ["Al", 0.8004, 0.8249, 0.9458], ["Al", 0.2526, 0.4618, 0.8331], ["O", 0.3516, 0.7227, 0.6496], ["Al", 0.3355, 0.4391, 0.9319], ["O", 0.4594, 0.4582, 0.9622], ["O", 0.8193, 0.6812, 0.9602], ["O", 0.2519, 0.8706, 0.8573], ["Al", 0.8045, 0.4257, 0.6759], ["O", 0.4916, 0.4996, 0.6524], ["Al", 0.6815, 0.4279, 0.7738], ["O", 0.9688, 0.5341, 0.6548], ["O", 0.7811, 0.3507, 0.7607], ["Al", 0.5552, 0.7043, 0.7258], ["O", 0.8544, 0.171, 0.7441], ["Al", 0.1351, 0.0099, 0.7994], ["O", 0.4043, 0.1601, 0.9629], ["Al", 0.3875, 0.9891, 0.8329], ["O", 0.5059, 0.3216, 0.7568], ["Al", 0.7163, 0.1524, 0.6702], ["O", 0.8248, 0.6857, 0.6488], ["Al", 0.4802, 0.1383, 0.7491], ["O", 0.0399, 0.8961, 0.8281], ["Ge", 0.8929, 0.757, 0.8913], ["O", 0.1302, 0.1473, 0.9152], ["Al", 0.0997, 0.7652, 0.8322], ["O", 0.8608, 0.1795, 0.9571], ["O", 0.8222, 0.7026, 0.8559], ["O", 0.6544, 0.1644, 0.9054], ["O", 0.2117, 0.2808, 0.7508], ["O", 0.4902, 0.1508, 0.8546], ["Al", 0.8176, 0.2288, 0.9221], ["O", 0.6928, 0.4472, 0.8107], ["Al", 0.2866, 0.1703, 0.9017], ["Al", 0.6672, 0.6297, 0.6678], ["O", 0.9207, 0.534, 0.7115], ["O", 0.227, 0.1834, 0.8669], ["O", 0.7248, 0.0054, 0.796], ["Al", 0.0318, 0.6888, 0.6788], ["Ge", 0.3065, 0.6613, 0.6849], ["O", 0.8542, 0.5987, 0.9082], ["Al", 0.8432, 0.5276, 0.9433], ["O", 0.3056, 0.6716, 0.964], ["O", 0.0051, 0.6136, 0.8566], ["Al", 0.4817, 0.753, 0.8337], ["O", 0.3161, 0.0984, 0.8138], ["Al", 0.804, 0.6219, 0.716], ["O", 0.9707, 0.7773, 0.7038], ["Al", 0.2361, 0.8772, 0.8937], ["Al", 0.8716, 0.3547, 0.7293], ["Al", 0.1427, 0.9882, 0.6664], ["O", 0.1949, 0.031, 0.7026], ["O", 0.6612, 0.8164, 0.8402], ["O", 0.9476, 0.9896, 0.9595], ["Al", 0.8498, 0.8481, 0.8322], ["O", 0.3153, 0.9942, 0.7544], ["Ge", 0.2953, 0.2299, 0.8313], ["Al", 0.243, 0.8274, 0.7681], ["O", 0.8682, 0.1748, 0.6489], ["Al", 0.3845, 0.3694, 0.741], ["O", 0.1768, 0.6899, 0.6988], ["O", 0.5854, 0.1127, 0.7743], ["O", 0.0207, 0.0292, 0.6514], ["Al", 0.4635, 0.7865, 0.943], ["O", 0.4996, 0.1473, 0.7107], ["O", 0.1311, 0.8331, 0.6531], ["O", 0.3313, 0.0462, 0.9103], ["Al", 0.0657, 0.2715, 0.7357], ["O", 0.6751, 0.6867, 0.7048], ["O", 0.2027, 0.8558, 0.9605], ["Al", 0.5833, 0.8761, 0.6714], ["O", 0.0526, 0.4279, 0.7378], ["O", 0.5689, 0.0058, 0.6508], ["O", 0.3157, 0.1314, 0.6547], ["Al", 0.2802, 0.59, 0.8931], ["Al", 0.5035, 0.3335, 0.948], ["O", 0.8002, 0.7896, 0.7948], ["O", 0.0082, 0.5823, 0.9629], ["O", 0.7056, 0.5012, 0.6871], ["Al", 0.1743, 0.6896, 0.943], ["Al", 0.9198, 0.7289, 0.7774], ["O", 0.7756, 0.5984, 0.7543], ["O", 0.1345, 0.1683, 0.8091], ["Al", 0.0556, 0.9343, 0.7283], ["O", 0.069, 0.8491, 0.8996], ["O", 0.7785, 0.4046, 0.8658], ["O", 0.3807, 0.3255, 0.7018], ["Al", 0.706, 0.9978, 0.8359], ["O", 0.4157, 0.6332, 0.9199], ["O", 0.2853, 0.5032, 0.6935], ["O", 0.661, 0.8545, 0.7465], ["Al", 0.8298, 0.5394, 0.8353], ["Ge", 0.7653, 0.1774, 0.779], ["O", 0.0655, 0.7149, 0.7555], ["O", 0.9374, 0.9894, 0.7254], ["Al", 0.0149, 0.163, 0.9399], ["Al", 0.3448, 0.604, 0.7739], ["O", 0.1697, 0.3245, 0.957], ["Al", 0.1025, 0.2468, 0.8849], ["O", 0.2815, 0.696, 0.7529]]}, "definitions": "The barrier for holes is the channel's valence edge less the insulator's, and that for electrons is the insulator's conduction edge less the channel's. By our own rule, the glass's valence edge passes over one filled level for every 20 anions, which in oxides usually puts it 0.2 to 0.7 eV under the highest, and with nitrogen can put it further. Its conduction edge passes over up to as many empty levels that are spread over fewer than ten atoms.", "run_times": ["r²SCAN and HSE06 on the channel's crystal (4 atoms): 11 s on 16 vCPUs (Intel Xeon).", "melt, quench and vibrations of the glass with PET-MAD, 6 runs (125 atoms): 2,701 to 3,593 s each on 4 vCPUs (AMD EPYC).", "r²SCAN relaxation of the glass in the DFT code, 6 runs (125 atoms): 142 to 636 s each on 16 vCPUs (AMD EPYC, Intel Xeon).", "levels of the glass in the DFT code, once with HSE06 and twice with dielectric-dependent PBE0, 6 runs (125 atoms): 190 to 408 s each on 16 vCPUs (AMD EPYC, Intel Xeon).", "melt and quench of the insulator on the channel with PET-MAD, 10 runs (307 atoms): 1,398 to 2,765 s each on 16 vCPUs (AMD EPYC).", "r²SCAN relaxation of the stack in the DFT code, 10 runs (397 atoms): 320 to 1,260 s each on 16 vCPUs (AMD EPYC, Intel Xeon)."]}